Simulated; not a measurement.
{"series": "The ions of GeHₙ(NH2)2, in the gas", "what_changes": "the number of H ligands, n", "about": "These values are gathered from the members' own records, and the series may have further members that aren't given here. A pair of members is compared in the methods that have both. The methods disagree on it if two put it in opposite orders, each by more than any stated margin, and it's otherwise too close to tell if one is within that margin. Signs are counted likewise. A percentage is null where the mean size is within the margin. Agreement between methods doesn't show that they're right.", "quantities": [{"quantity": "the vertical ionisation energy, in eV", "methods_and_checks": ["Single points in PySCF, in a triple-zeta basis with diffuse functions (quadruple zeta for CCSD(T)), on ωB97X-D3(BJ) structures, with a shared spin–orbit shift and, unless the value is vertical, zero-point energy. A member may never have been made. The check that follows covers only the members that are marked as within it. On 58 measured vertical ionisation energies of main-group molecules (all closed-shell, and mostly halides, hydrides and organics), ωB97M-V is off by a mean of 0.14 eV (1.3%), which passes the limit of 3% that was set beforehand, as do its trends."], "members": [{"member": "Ge(NH2)2", "note": "In ωB97M-V, Ge(NH2)2⁺ at the neutral's structure slid away from the electronic state that it started in.", "ωB97M-V": 9.28, "PBE0-D3(BJ)": 9.03, "r²SCAN-D4": 8.9, "B2GP-PLYP-D3(BJ)": 9.24, "CCSD(T)": 9.42}, {"member": "GeH(NH2)2", "ωB97M-V": 7.41, "PBE0-D3(BJ)": 7.37, "r²SCAN-D4": 7.33, "B2GP-PLYP-D3(BJ)": 7.31, "CCSD(T)": 7.31}, {"member": "GeH2(NH2)2", "ωB97M-V": 9.68, "PBE0-D3(BJ)": 9.32, "r²SCAN-D4": 9.1, "B2GP-PLYP-D3(BJ)": 9.58, "CCSD(T)": 9.75}], "agreement": {"margin": 0.05, "all methods": {"on_each_member's_sign": {"agree": 3, "disagree": 0}, "on_each_pair's_order": {"agree": 3, "disagree": 0}}, "PBE0-D3(BJ) against ωB97M-V": {"on_each_member's_sign": {"agree": 3, "disagree": 0}, "on_each_pair's_order": {"agree": 3, "disagree": 0}, "mean_difference": -0.217, "mean_absolute_difference_as_percent_of_the_mean_size": 2.5, "mean_absolute_difference_in_changes_between_members_as_percent_of_their_mean_size": 14.1}, "r²SCAN-D4 against ωB97M-V": {"on_each_member's_sign": {"agree": 3, "disagree": 0}, "on_each_pair's_order": {"agree": 3, "disagree": 0}, "mean_difference": -0.347, "mean_absolute_difference_as_percent_of_the_mean_size": 3.9, "mean_absolute_difference_in_changes_between_members_as_percent_of_their_mean_size": 22.0}, "B2GP-PLYP-D3(BJ) against ωB97M-V": {"on_each_member's_sign": {"agree": 3, "disagree": 0}, "on_each_pair's_order": {"agree": 3, "disagree": 0}, "mean_difference": -0.08, "mean_absolute_difference_as_percent_of_the_mean_size": 0.9, "mean_absolute_difference_in_changes_between_members_as_percent_of_their_mean_size": 2.6}, "CCSD(T) against ωB97M-V": {"on_each_member's_sign": {"agree": 3, "disagree": 0}, "on_each_pair's_order": {"agree": 3, "disagree": 0}, "mean_difference": 0.0367, "mean_absolute_difference_as_percent_of_the_mean_size": 1.2, "mean_absolute_difference_in_changes_between_members_as_percent_of_their_mean_size": 10.6}}}, {"quantity": "the adiabatic ionisation energy, in eV", "methods_and_checks": ["Single points in PySCF, in a triple-zeta basis with diffuse functions (quadruple zeta for CCSD(T)), on ωB97X-D3(BJ) structures, with a shared spin–orbit shift and, unless the value is vertical, zero-point energy. A member may never have been made. Each ion has the lowest form that any start reached. Other isomers weren't searched for, and may lie lower. The check that follows covers only the members that are marked as within it. On 34 measured adiabatic ionisation energies of main-group molecules (mostly small hydrides, halides and alkyls, and none of Ga, In, Sn or Zn), ωB97M-V is off by a mean of 0.16 eV (1.6%), which passes the limit of 3% that was set beforehand, as do its trends."], "members": [{"member": "Ge(NH2)2", "ωB97M-V": 8.68, "PBE0-D3(BJ)": 8.54, "r²SCAN-D4": 8.49, "B2GP-PLYP-D3(BJ)": 8.64, "CCSD(T)": 8.73}, {"member": "GeH(NH2)2", "ωB97M-V": 6.24, "PBE0-D3(BJ)": 6.3, "r²SCAN-D4": 6.39, "B2GP-PLYP-D3(BJ)": 6.21, "CCSD(T)": 6.23}, {"member": "GeH2(NH2)2", "ωB97M-V": 8.7, "PBE0-D3(BJ)": 8.46, "r²SCAN-D4": 8.32, "B2GP-PLYP-D3(BJ)": 8.64, "CCSD(T)": 8.78}], "agreement": {"margin": 0.05, "all methods": {"on_each_member's_sign": {"agree": 3, "disagree": 0}, "on_each_pair's_order": {"agree": 2, "disagree": 0, "too_close_to_tell": 1}}, "PBE0-D3(BJ) against ωB97M-V": {"on_each_member's_sign": {"agree": 3, "disagree": 0}, "on_each_pair's_order": {"agree": 2, "disagree": 0, "too_close_to_tell": 1}, "mean_difference": -0.107, "mean_absolute_difference_as_percent_of_the_mean_size": 1.9, "mean_absolute_difference_in_changes_between_members_as_percent_of_their_mean_size": 12.2}, "r²SCAN-D4 against ωB97M-V": {"on_each_member's_sign": {"agree": 3, "disagree": 0}, "on_each_pair's_order": {"agree": 2, "disagree": 0, "too_close_to_tell": 1}, "mean_difference": -0.14, "mean_absolute_difference_as_percent_of_the_mean_size": 3.0, "mean_absolute_difference_in_changes_between_members_as_percent_of_their_mean_size": 21.5}, "B2GP-PLYP-D3(BJ) against ωB97M-V": {"on_each_member's_sign": {"agree": 3, "disagree": 0}, "on_each_pair's_order": {"agree": 2, "disagree": 0, "too_close_to_tell": 1}, "mean_difference": -0.0433, "mean_absolute_difference_as_percent_of_the_mean_size": 0.6, "mean_absolute_difference_in_changes_between_members_as_percent_of_their_mean_size": 1.2}, "CCSD(T) against ωB97M-V": {"on_each_member's_sign": {"agree": 3, "disagree": 0}, "on_each_pair's_order": {"agree": 2, "disagree": 0, "too_close_to_tell": 1}, "mean_difference": 0.04, "mean_absolute_difference_as_percent_of_the_mean_size": 0.6, "mean_absolute_difference_in_changes_between_members_as_percent_of_their_mean_size": 3.7}}}, {"quantity": "the peak of the total cross section for ionisation by electrons, in Å²", "methods_and_checks": ["The binary-encounter-Bethe (BEB) model, on PySCF's Hartree–Fock orbitals with its threshold moved to DFT's ionisation energy, or on G₀W₀'s levels from ωB97X-D3(BJ). Both have core potentials beyond Ne. On 13 measured peak cross sections of main-group molecules (etchants, CO2 and halides of Si, Ga, Ge and Sn), BEB on Hartree–Fock's levels is off by a mean of 1.54 Å² (20.6%), and it misses the limits that were set beforehand (20% in values, 50% in their differences, and 85% of those with the right sign). On those 13, BEB on G₀W₀'s levels is off by 22.7%, and misses the limits too. On 7 more (alcohols, oxides of nitrogen and C2H2), which are too few to judge, the two are off by 12.5% and 20.6%, or 16.1% and 19.5% with a rough value for SiMe4."], "members": [{"member": "Ge(NH2)2", "BEB on Hartree–Fock's levels": 8.67, "BEB on G₀W₀'s levels": 9.56}, {"member": "GeH(NH2)2", "BEB on Hartree–Fock's levels": 8.98, "BEB on G₀W₀'s levels": 9.94}, {"member": "GeH2(NH2)2", "BEB on Hartree–Fock's levels": 9.4, "BEB on G₀W₀'s levels": 9.91}], "agreement": {"BEB on G₀W₀'s levels against BEB on Hartree–Fock's levels": {"on_each_member's_sign": {"agree": 3, "disagree": 0}, "on_each_pair's_order": {"agree": 2, "disagree": 1}, "mean_difference": 0.787, "mean_absolute_difference_as_percent_of_the_mean_size": 8.7, "mean_absolute_difference_in_changes_between_members_as_percent_of_their_mean_size": 61.6}}}, {"quantity": "the mean static electronic polarisability, in Å³", "methods_and_checks": ["ωB97M-V without its VV10 term, in PySCF, with all electrons in x2c-TZVPPall and diffuse functions. The polarisability is the electronic part alone, from the dipole in small static fields. The check that follows covers only the members that are marked as within it. On 16 measured polarisabilities (of hydrides, halides, three metallocenes and OsO4), ωB97M-V is off by a mean of 0.31 Å³ (3.6%), which passes the limit of 6% that was set beforehand, as do its trends."], "members": [{"member": "Ge(NH2)2", "ωB97M-V": 7.87}, {"member": "GeH(NH2)2", "ωB97M-V": 8.42}, {"member": "GeH2(NH2)2", "ωB97M-V": 7.6}]}]}